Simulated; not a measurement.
{"formula": "ZnVO(PO4)", "space_group": "C2/c", "property": "phonon spectrum", "method": {"name": "harmonic phonons by finite displacements in r²SCAN+U", "program": "The DFT code for the forces and phonopy 4.13 for the interpolation, with our own scripts for the force constants and sums", "known_error": "In our tests of r²SCAN on magnetic insulators, mostly with a U, the highest optical frequency at Γ, without any longitudinal shift, was typically 1% from the measured one and at worst 35% (17 crystals), and the entropy, which lacks the spins' part, up to 22% too low (4)."}, "notes": ["The force constants are from frozen waves at 6 distinct wavevectors, on a superlattice that is at least 10 Å across.", "The LO–TO splitting is from Born charges and ε∞ found by perturbation theory with PBEsol+U, on the crystal as relaxed in PBEsol+U, with a U of 2.4 eV on V, so the longitudinal modes and the highest frequency are less sure than the rest.", "The optical frequencies at Γ are without the shift of the longitudinal modes.", "The sums over the modes are given whether or not the crystal survives to each temperature, and leave out anharmonicity, thermal expansion and the spins' part.", "An instability between the calculated wavevectors could be missed, as could a weak one to a uniform strain.", "The Debye temperature is that of a Debye spectrum with the same mean frequency, and can lie far from the usual one, which rests on the sound waves.", "The dispersion's lines are in the reciprocal axes of the conventional cell, and run from Γ up to the wave that doubles the primitive cell. A point with * is interpolated, which is least sure for the lowest branches, and can make a real mode imaginary. At ζ = 0 the longitudinal modes have their shift for that direction.", "Wavevectors q are in the reciprocal axes of the conventional cell. After ≡ comes the shortest equivalent one.", "The remaining notes are on the crystal's structure and ground state.", "In our tests on oxides, the gap in r²SCAN with a U missed measured ones by 0.5 eV on average, and was about as often too wide as too narrow.", "r²SCAN+U can choose the wrong magnetic order, or give one to a crystal that really has none."], "caution": "Some of these results are doubtful; see the notes after them.", "structure": {"cell": {"a": 7.268, "b": 8.1, "c": 7.074, "beta": 118.06}, "sites": [["Zn", "4e", 0, 0.3139, 0.25], ["V", "4a", 0, 0, 0], ["P", "4e", 0, 0.6428, 0.25], ["O", "4e", 0, 0.0865, 0.25], ["O", "8f", 0.0209, 0.2521, 0.5819], ["O", "8f", 0.1831, 0.4841, 0.8541]], "relaxed_in": "r²SCAN+U (U = 1 eV on V)", "starting_structure": "a calculated one from the Materials Project"}, "values": {"has_imaginary_modes": null, "highest_frequency_cm-1": 1139, "optical_frequencies_at_gamma_cm-1": [9, 32, 57, 89, 135, 138, 144, 167, 183, 211, 214, 227, 240, 249, 270, 302, 305, 320, 335, 347, 349, 358, 369, 387, 444, 478, 524, 526, 547, 567, 574, 596, 633, 658, 664, 666, 701, 919, 945, 968, 978, 1035, 1043, 1060, 1090], "highest_longitudinal_frequency_at_gamma_cm-1": 1133, "frequencies_at_zone_boundary_cm-1": {"q = (1, 0, 0) ≡ (0, 1, 0)": [15, 43, 72, 82, 117, 120, 136, 152, 164, 184, 185, 195, 197, 201, 210, 231, 245, 262, 312, 313, 313, 323, 331, 343, 349, 373, 385, 429, 490, 515, 531, 551, 557, 578, 601, 642, 657, 669, 689, 700, 927, 943, 972, 975, 1060, 1064, 1090, 1096], "q = (1/2, 1/2, 0)": [30, 45, 66, 70, 94, 109, 117, 152, 153, 172, 173, 193, 198, 214, 236, 240, 242, 258, 272, 305, 307, 340, 344, 363, 363, 377, 383, 456, 498, 504, 532, 544, 556, 586, 596, 632, 666, 666, 688, 714, 916, 972, 974, 976, 1033, 1064, 1074, 1118], "q = (1/2, 1/2, 1/2)": [49, 52, 79, 82, 112, 117, 133, 146, 164, 165, 170, 188, 200, 208, 233, 247, 262, 280, 281, 286, 315, 316, 356, 360, 365, 378, 396, 398, 500, 509, 522, 551, 571, 576, 633, 638, 664, 667, 684, 715, 931, 945, 974, 976, 1039, 1042, 1079, 1139], "q = (0, 0, 1/2)": [58, 58, 77, 77, 103, 103, 115, 115, 130, 130, 166, 166, 223, 223, 230, 230, 262, 262, 316, 316, 341, 341, 355, 355, 369, 369, 386, 386, 505, 505, 538, 538, 573, 573, 639, 639, 663, 663, 708, 708, 945, 945, 974, 974, 1036, 1036, 1111, 1111], "q = (1, 0, 1/2)": [64, 64, 80, 80, 129, 129, 157, 157, 169, 169, 173, 173, 225, 225, 230, 230, 270, 270, 278, 278, 326, 326, 357, 357, 370, 370, 374, 374, 516, 516, 537, 537, 569, 569, 630, 630, 672, 672, 687, 687, 935, 935, 975, 975, 1067, 1067, 1087, 1087]}, "dispersion_cm-1": {"(ζ, 0, 0)": {"ζ = 0": [0, 0, 0, 9, 36, 57, 100, 135, 138, 144, 167, 190, 211, 214, 233, 241, 249, 302, 305, 320, 330, 335, 347, 349, 358, 369, 437, 444, 478, 526, 531, 547, 570, 574, 596, 633, 658, 664, 666, 701, 945, 968, 978, 1022, 1035, 1043, 1063, 1090], "ζ = 1/2*": [30, 47, 62, 73, 81, 87, 118, 127, 151, 169, 184, 195, 218, 219, 231, 233, 235, 268, 303, 309, 321, 340, 341, 346, 373, 373, 385, 430, 485, 523, 537, 537, 567, 579, 594, 638, 659, 667, 678, 717, 918, 964, 973, 1000, 1056, 1059, 1072, 1093], "ζ = 1": [15, 43, 72, 82, 117, 120, 136, 152, 164, 184, 185, 195, 197, 201, 210, 231, 245, 262, 312, 313, 313, 323, 331, 343, 349, 373, 385, 429, 490, 515, 531, 551, 557, 578, 601, 642, 657, 669, 689, 700, 927, 943, 972, 975, 1060, 1064, 1090, 1096]}, "(0, ζ, 0)": {"ζ = 0": [0, 0, 0, 9, 32, 57, 89, 135, 138, 144, 167, 183, 211, 214, 227, 240, 249, 270, 305, 305, 320, 335, 349, 358, 360, 387, 394, 445, 478, 524, 527, 547, 567, 574, 596, 633, 659, 666, 701, 714, 919, 945, 970, 978, 1035, 1060, 1090, 1129], "ζ = 1/2*": [12, 32, 62, 75, 88, 117, 146, 147, 157, 157, 168, 181, 187, 205, 233, 234, 256, 256, 273, 284, 324, 343, 346, 349, 355, 382, 386, 460, 498, 509, 518, 545, 553, 588, 600, 635, 655, 669, 700, 704, 925, 942, 971, 977, 1039, 1063, 1087, 1122], "ζ = 1": [15, 43, 72, 82, 117, 120, 136, 152, 164, 184, 185, 195, 197, 201, 210, 231, 245, 262, 312, 313, 313, 323, 331, 343, 349, 373, 385, 429, 490, 515, 531, 551, 557, 578, 601, 642, 657, 669, 689, 700, 927, 943, 972, 975, 1060, 1064, 1090, 1096]}, "(0, 0, ζ)": {"ζ = 0": [0, 0, 0, 9, 57, 87, 89, 135, 138, 144, 167, 184, 211, 214, 228, 249, 254, 300, 302, 305, 325, 335, 347, 349, 358, 369, 390, 444, 478, 525, 526, 547, 571, 574, 633, 658, 664, 666, 701, 704, 940, 945, 968, 978, 1035, 1043, 1090, 1120], "ζ = 1/4*": [34, 52, 54, 67, 74, 86, 117, 128, 128, 136, 174, 174, 201, 214, 234, 251, 260, 275, 303, 317, 327, 341, 343, 357, 364, 367, 387, 424, 487, 519, 530, 544, 571, 574, 633, 651, 664, 664, 704, 706, 943, 944, 972, 976, 1035, 1040, 1098, 1118], "ζ = 1/2": [58, 58, 77, 77, 103, 103, 115, 115, 130, 130, 166, 166, 223, 223, 230, 230, 262, 262, 316, 316, 341, 341, 355, 355, 369, 369, 386, 386, 505, 505, 538, 538, 573, 573, 639, 639, 663, 663, 708, 708, 945, 945, 974, 974, 1036, 1036, 1111, 1111]}}, "density_of_states": {"bin_width_cm-1": 100, "percent_of_modes": [10, 16, 15, 16, 3, 11, 10, 2, 0, 8, 6, 2]}, "mean_frequency_cm-1": 451, "mean_frequency_by_element_cm-1": {"Zn": 150, "V": 303, "P": 634, "O": 503}, "debye_temperature_of_the_mean_frequency_K": 864, "widest_gap_cm-1": 179, "branch_groups": [{"branches": 28, "range_cm-1": [0, 461], "kinetic_energy_percent": {"O": 53, "Zn": 20, "V": 20}}, {"branches": 12, "range_cm-1": [478, 737], "kinetic_energy_percent": {"O": 81, "P": 13}}, {"branches": 4, "range_cm-1": [916, 1021], "kinetic_energy_percent": {"O": 80, "P": 19}}, {"branches": 4, "range_cm-1": [1033, 1139], "kinetic_energy_percent": {"O": 60, "P": 40}}], "zero_point_energy_meV_per_atom": 83.8, "vibrational_free_energy_meV_per_atom": {"50 K": 83, "100 K": 82, "200 K": 73, "298 K": 57, "600 K": -23, "1000 K": -183}, "vibrational_entropy_J_per_K_mol_atoms": {"50 K": 1.8, "100 K": 5.2, "200 K": 12.3, "298 K": 18.3, "600 K": 32.1, "1000 K": 43.8}, "isochoric_heat_capacity_J_per_K_mol_atoms": {"50 K": 3.1, "100 K": 7.2, "200 K": 13.3, "298 K": 17.0, "600 K": 22.0, "1000 K": 23.7}, "isochoric_specific_heat_at_298_K_J_per_g_K": 0.598, "mean_on_site_force_constant_N_per_m": {"Zn": 176, "V": 333, "P": 968, "O": 324}, "rms_displacement_along_one_axis_at_298_K_Å": null, "rms_displacement_along_one_axis_at_0_K_Å": null, "rms_displacement_by_axis_at_298_K_Å": null}, "ground_state": {"method": "r²SCAN+U", "program": "dft", "energy_above_hull_meV_per_atom": 24, "magnetic_order": "antiferromagnetic"}, "notes_on_the_results": {"notes": ["The mode of 9 cm⁻¹ at Γ is within the calculation's noise of zero, and so might be imaginary.", "The zone's boundary is listed only where a wave doubles the cell. The softest mode there has 94% of its kinetic energy on Zn, and moves the atoms mostly along c. Zn moves furthest.", "A mode at Γ or on the zone's boundary is too soft, beside the calculation's noise, to be sure of its frequency or that it's real, so the displacements are unsettled and may be far off, and the sums at 50 to 200 K are less sure than the rest.", "The forces are those of its calculated antiferromagnetic order at 0 K."]}, "run_times": {"this_property": ["r²SCAN+U single point, 121 runs (spin-polarised): from 27 s (32 atoms, 96 k-points) to 1.9 min (64 atoms, 48 k-points) on 16 vCPUs (AMD EPYC), summing to 2.4 h.", "PBEsol+U single point, 2 runs (32 atoms, 36 k-points, spin-polarised): 14 to 28 s each on 4 vCPUs (AMD EPYC).", "PBEsol+U single point (32 atoms, 120 k-points, spin-polarised): 36 s on 16 vCPUs (AMD EPYC).", "PBEsol+U search for the lowest filling of the orbitals (32 atoms, 8 k-points, spin-polarised, light settings): 97 s on 4 vCPUs (AMD EPYC).", "PBEsol+U relaxation (32 atoms, 36 k-points, spin-polarised, 6 steps): 24 s on 16 vCPUs (AMD EPYC).", "PBEsol+U single point with band energies, 2 runs (32 atoms, 120 k-points, spin-polarised): 35 s (bands at 32 k-points) and 43 s (bands at 76 k-points) on 16 vCPUs (AMD EPYC).", "PBEsol+U DFPT permittivity and Born charges with their ground state (32 atoms, 60 k-points, further k-points of its own for the field's response, spin-polarised): 2.1 min on 16 vCPUs (AMD EPYC).", "phonopy, phonon spectrum and thermal properties from given force constants (16 atoms): 5 s on 4 vCPUs (AMD EPYC).", "phonopy, phonon density of states from given force constants (16 atoms): 3 s on 4 vCPUs (AMD EPYC).", "phonopy, phonon dispersion from given force constants (16 atoms): 1 s on 4 vCPUs (AMD EPYC).", "Together these used 39 vCPU-hours."]}}